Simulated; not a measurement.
{"formula": "Zr5FeSb3", "space_group": "P6_3/mcm", "property": "orbital make-up of the electronic states", "method": {"name": "r²SCAN, with Löwdin's projections of the states", "program": "our DFT code", "known_error": "In our tests on 61 crystals, our DFT code and VASP agreed within 0.05 eV on a centre and 1 point on a share nine times in ten, but another choice of orbitals often changes a share by 10 to 60% of itself, and typically moves a centre by 0.1 eV, or by 0.3 for an early metal's d and 0.7 for a metal's p."}, "notes": ["Our DFT code projects the states on free atoms' orbitals, made orthogonal by Löwdin's method, and our own script averages over energy, so counts and shares are approximate.", "A shell's centre is the mean energy of the middle 80% of its filled states, over all its element's atoms, and its marks are the means around their 10% and 90% points. Its count includes its share of the bonds, so a formally empty shell has one too.", "Energies are from the Fermi level, and states are counted down to −12 eV, or −17 for Zr 4d, Sb 5s and Sb 5p. A shell may have gaps between its marks, so its centre is a mean and needn't be a level. Weight in a distant band can pull a mark far out, and the centre too.", "Densities of states are of both spins, and are converged to about 5%, except beside narrow peaks and in dips. Those at the Fermi level are averaged over about 0.1 eV, so beside a steep edge they take in its tail.", "The rest of the states lies in shells that aren't named, such as most elements' outer s, or in no orbital, as between the atoms. Most metals' empty p shells aren't projected on, so their neighbours' counts and shares take in part of that weight.", "These states are calculated without spin–orbit coupling, which would split Sb 5p.", "The remaining notes are on the crystal's structure and ground state.", "r²SCAN puts the magnetic metals Cr, Fe and Co too low in energy beside many of their compounds, so one that has been made can seem unstable, most of all where that element is among its competing phases.", "A non-collinear magnetic order, of which none was calculated, may be lower.", "r²SCAN can give a metal moments that are too large, or that the real one lacks, and can choose the wrong order."], "caution": "The crystal's structure or ground state is in some doubt; see the notes after the results.", "values": {"filled_shells": {"Zr 4d": {"electrons_per_atom": 3.3, "centre_eV": -1.99, "lower_mark_eV": -5.5, "upper_mark_eV": -0.3}, "Fe 3d": {"electrons_per_atom": 6.7, "centre_eV": -2.23, "lower_mark_eV": -3.6, "upper_mark_eV": -0.9}, "Sb 5s": {"electrons_per_atom": 1.5, "centre_eV": -10.3, "lower_mark_eV": -11.1, "upper_mark_eV": -7.9}, "Sb 5p": {"electrons_per_atom": 3.6, "centre_eV": -3.73, "lower_mark_eV": -5.4, "upper_mark_eV": -2.0}}, "states_at_the_fermi_level_per_eV_per_atom": 0.56, "mean_states_per_eV_per_atom_in_ranges_from_the_fermi_level": {"−1.5 to 0 eV": 0.83, "−0.3 to 0 eV": 0.7, "0 to 0.3 eV": 0.44, "0 to 1.5 eV": 0.57}, "shares_at_the_fermi_level_percent": {"Zr 4d": 78, "Fe 3d": 6, "Sb 5p": 5, "Sb 5s": 1, "the rest": 10}, "states_at_the_fermi_level_per_eV_per_atom_of_its_element": {"Zr 4d": 0.78, "Fe 3d": 0.33, "Sb 5s": 0.009, "Sb 5p": 0.089}}, "structure": {"cell": {"a": 8.648, "c": 5.8}, "sites": [["Zr", "4d", "1/3", "2/3", 0], ["Zr", "6g", 0.2626, 0, 0.25], ["Fe", "2b", 0, 0, 0], ["Sb", "6g", 0.615, 0, 0.25]], "relaxed_in": "r²SCAN", "starting_structure": "a calculated one from the Materials Project"}, "ground_state": {"method": "r²SCAN", "program": "our DFT code", "energy_above_hull_meV_per_atom": 19, "magnetic_order": "antiferromagnetic"}, "notes_on_the_results": {"notes": ["Within 1.5 eV of the Fermi level the density of states, per eV and atom and averaged over about 0.1 eV, is highest (1.15) at −1.10 eV. It stays above half of that from −1.63 to −0.03 eV, which reaches beyond those 1.5 eV. Within 1.5 eV of the Fermi level it is lowest (0.42) at +0.50 eV.", "The remaining notes are on the crystal's structure and ground state.", "In its magnetic order, a distortion shifts atoms by up to 0.08 Å, which is averaged out in the structure that is given."]}, "run_times": {"this_property": ["Our DFT code, r²SCAN single point with density of states (36 atoms, 5×5×5 k-mesh, 10×10×10 k-mesh for the density of states, spin-polarised): 17 min on 16 vCPUs (AMD EPYC)."]}}